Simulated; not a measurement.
{"material": "amorphous Ge₃₁Sb₂₉S₄₀", "family": "selector and phase-change alloys", "design": {"base": "Ge", "second": "S", "second_percent": 40, "third": "Sb", "third_percent": 29, "fourth": null, "fourth_percent": 0}, "nominal_atomic_percent": {"Ge": 31.0, "S": 40.0, "Sb": 29.0}, "method": "One cell of this glass, which learned potentials quenched from the melt and DFT then relaxed. One cell's values scatter about the glass's. The melts were cooled under a load, which was chosen to bring six trial glasses near their measured densities. So fast a quench leaves more disorder than a real glass has, and the composition may really crystallise or unmix. VASP then calculated the cells in r²SCAN+rVV10 at one k-point, without spin. A cell counts as relaxed if no force is over 0.15 eV/Å. A learned potential proposes how the ions follow a strain or a field, and directions in which it slides are pinned. That can leave one cell's modulus a fifth too high. The moduli are Voigt's averages, an upper bound. Neighbours are counted within 0.4 Å of the sum of their covalent radii but not across four-membered rings, and their means are over the atoms. The mean bond length averages each kind of bond's median. The formation energy is from the elements' crystals and molecules, whose runs had their own cutoff and k-meshes, with no correction. The electrons' responses are plain r²SCAN's. The spectrum is of independent electrons on a finer mesh, with the empty bands raised by HSE06's shift. Tauc's line is fitted where α is 100,000 to 400,000 per cm. The index is at 1550 nm, from that spectrum alone. The index leaves out the defects' absorption, below the Tauc gap or under 0.25 eV in r²SCAN. A nearly gapless cell's index can be a fifth from the others'.", "check_against_measurements": {"summary": "Against measurements on chalcogenide films and glasses, this method's mean error, and its root-mean-square error in a change, were: density 3% low and 4% (32 cases, and 1 with no value); Young's modulus 14% low and 20% (32 cases); index 7% high and 11% (18 cases); dielectric constant κ 4% high and 24% (8 cases, and 2 with no value); Tauc gap 22% low and 29% (27 cases). Over amorphous materials of all sorts, they were 1% high and 2% for 50 bond lengths, and 1% high and 13% for 53 coordination numbers. Between like materials the Tauc gap did no better than predicting no change. There were too few cases to judge dielectric constant κ. No formation energy or thermal conductivity was compared.", "properties": {"density": {"bar": "met", "least_change_taken_as_resolved": "10%"}, "Young's modulus": {"bar": "missed, with an error in a change of 20%, against a bar of 13% and 44% for predicting no change", "least_change_taken_as_resolved": "22%"}, "refractive index": {"bar": "missed, with an error in a change of 11%, against a bar of 3.5% and 22% for predicting no change", "least_change_taken_as_resolved": "13%"}, "mean bond length": {"bar": "missed, with an error in a change of 2.7% among films, against a bar of 2% and 22% for predicting no change", "least_change_taken_as_resolved": "4%"}, "mean coordination number": {"bar": "missed, with an error in a change of 13% (15% among films), against a bar of 10% and 69% for predicting no change", "least_change_taken_as_resolved": "17%"}}, "failed": {"Tauc gap, between like materials": "an error in a change of 29%, against a bar of 9% and 24% for predicting no change"}}, "atoms_in_the_cell": {"Ge": 30, "S": 39, "Sb": 28}, "density_g_per_cm3": 4.494, "youngs_modulus_gpa": 33.739, "mean_coordination": 2.928, "mean_bond_length_angstrom": 2.517, "formation_energy_ev_per_atom": -0.096, "bulk_modulus_gpa": 22.189, "shear_modulus_gpa": 13.533, "failures": [], "structure_from_the_learned_potential": {"cubic_cell_side_angstrom": 13.637, "positions_angstrom": {"Ge": [[6.67, 5.258, 5.971], [3.39, 12.251, 7.669], [5.117, 5.963, 9.724], [3.79, 7.12, 4.574], [0.382, 8.994, 10.276], [2.487, 3.251, 8.483], [7.737, 8.568, 10.684], [9.641, 5.536, 3.54], [4.601, 9.661, 9.341], [1.331, 3.761, 12.24], [7.031, 5.3, 13.33], [12.614, 11.035, 7.821], [3.856, 3.716, 1.399], [7.677, 2.534, 2.369], [10.714, 8.112, 12.334], [0.712, 10.293, 6.066], [7.949, 8.56, 4.854], [12.13, 4.723, 6.494], [11.604, 2.659, 2.426], [3.08, 1.1, 3.287], [2.714, 1.897, 6.461], [0.352, 9.11, 12.775], [5.077, 1.291, 5.999], [12.091, 7.851, 4.781], [1.124, 6.398, 3.494], [10.942, 2.299, 4.858], [6.605, 6.242, 2.018], [10.554, 1.093, 13.164], [13.574, 6.782, 13.553], [1.097, 10.192, 3.509]], "S": [[6.129, 3.247, 0.708], [12.599, 2.437, 6.335], [1.732, 0.077, 7.417], [4.854, 12.195, 0.7], [10.97, 0.55, 1.724], [4.471, 6.606, 2.363], [3.602, 4.054, 12.631], [11.857, 13.096, 7.533], [10.803, 6.473, 10.571], [1.976, 2.655, 4.473], [1.531, 5.233, 8.19], [3.034, 9.328, 2.908], [8.265, 0.976, 13.353], [0.297, 8.072, 6.296], [2.51, 9.6, 13.225], [8.45, 7.953, 12.733], [2.917, 1.446, 1.123], [5.804, 9.505, 11.362], [2.882, 10.268, 6.783], [9.204, 0.884, 5.284], [13.464, 8.342, 2.89], [4.409, 5.121, 5.839], [9.715, 3.884, 1.768], [11.4, 6.666, 0.416], [3.876, 11.83, 9.808], [12.616, 5.519, 4.183], [0.19, 11.168, 9.714], [0.478, 5.736, 11.607], [9.893, 4.213, 5.57], [7.839, 8.058, 2.534], [2.588, 8.321, 10.047], [7.902, 10.965, 4.446], [1.191, 5.607, 1.324], [9.375, 10.071, 9.969], [5.628, 8.671, 5.283], [5.264, 1.143, 3.753], [5.337, 12.816, 6.715], [2.171, 12.874, 4.096], [7.26, 4.704, 3.654]], "Sb": [[8.218, 11.767, 2.088], [13.349, 0.017, 3.57], [12.254, 3.056, 9.822], [3.311, 6.934, 7.951], [11.751, 11.305, 4.335], [6.12, 9.925, 1.298], [7.083, 2.718, 7.055], [4.584, 6.414, 12.36], [7.195, 13.297, 9.633], [9.815, 12.325, 6.22], [2.794, 12.043, 13.155], [5.108, 3.412, 9.041], [5.888, 1.695, 11.156], [0.587, 11.949, 1.535], [10.495, 9.966, 2.102], [7.264, 7.042, 8.577], [8.426, 3.229, 11.314], [8.246, 12.38, 12.187], [9.759, 1.354, 9.539], [9.266, 5.063, 9.142], [1.178, 1.851, 10.36], [11.428, 3.537, 12.553], [12.147, 10.907, 13.526], [12.436, 7.273, 8.787], [10.483, 9.263, 7.888], [10.907, 12.952, 11.255], [4.956, 10.637, 3.849], [0.003, 2.342, 0.419]]}}, "structure_relaxed_by_dft": {"cubic_cell_side_angstrom": 13.62, "positions_angstrom": {"Ge": [[6.649, 5.204, 6.027], [3.286, 12.266, 7.649], [5.198, 6.053, 9.724], [3.71, 7.108, 4.569], [0.436, 8.961, 10.23], [2.607, 3.342, 8.409], [7.855, 8.646, 10.644], [9.666, 5.552, 3.519], [4.677, 9.766, 9.292], [1.592, 3.804, 12.194], [7.221, 5.376, 13.363], [12.557, 11.032, 7.787], [4.011, 3.785, 1.611], [7.724, 2.595, 2.48], [10.826, 8.074, 12.251], [0.618, 10.295, 6.014], [7.877, 8.681, 4.907], [11.896, 4.794, 6.576], [11.764, 2.647, 2.452], [2.934, 1.099, 3.254], [2.645, 1.921, 6.435], [0.423, 9.089, 12.744], [4.999, 1.287, 5.943], [12.006, 7.773, 4.779], [1.075, 6.391, 3.48], [11.008, 2.235, 4.958], [6.611, 6.307, 2.023], [10.507, 1.103, 13.16], [0.028, 6.723, 13.484], [1.008, 10.149, 3.488]], "S": [[6.258, 3.321, 0.762], [12.407, 2.531, 6.724], [1.626, 0.111, 7.4], [4.815, 12.205, 0.733], [10.863, 0.556, 1.801], [4.428, 6.595, 2.287], [3.777, 4.24, 12.825], [11.762, 13.067, 7.482], [10.869, 6.379, 10.469], [1.814, 2.643, 4.482], [1.562, 5.29, 8.145], [2.945, 9.24, 2.911], [8.217, 1.029, 13.357], [0.303, 8.046, 6.22], [2.583, 9.605, 13.192], [8.562, 8.098, 12.732], [2.798, 1.55, 1.111], [5.936, 9.663, 11.291], [2.784, 10.279, 6.752], [9.175, 0.841, 5.229], [13.353, 8.295, 2.846], [4.399, 5.095, 5.785], [9.772, 3.864, 1.814], [11.458, 6.607, 0.345], [3.822, 11.88, 9.794], [12.59, 5.452, 4.246], [0.132, 11.138, 9.685], [0.638, 5.715, 11.517], [9.821, 4.166, 5.501], [7.802, 8.149, 2.581], [2.664, 8.365, 9.983], [7.783, 11.084, 4.407], [1.156, 5.5, 1.329], [9.52, 10.108, 9.926], [5.551, 8.686, 5.326], [5.141, 1.175, 3.694], [5.249, 12.808, 6.716], [2.09, 12.826, 4.059], [7.259, 4.795, 3.68]], "Sb": [[8.15, 11.763, 1.977], [13.093, 13.549, 3.542], [12.699, 1.824, 10.474], [3.365, 6.964, 7.899], [11.563, 11.175, 4.322], [6.048, 9.904, 1.269], [7.08, 2.621, 6.963], [4.748, 6.54, 12.437], [7.091, 13.239, 9.774], [9.654, 12.257, 6.208], [2.763, 12.071, 13.164], [5.208, 3.479, 8.986], [5.632, 1.719, 11.163], [0.531, 11.918, 1.531], [10.405, 9.906, 1.978], [7.379, 7.105, 8.508], [8.299, 3.15, 11.362], [8.113, 12.362, 12.333], [9.461, 1.278, 9.462], [9.257, 5.003, 9.125], [2.003, 1.824, 10.491], [11.395, 3.592, 12.332], [12.113, 10.9, 13.423], [12.496, 7.277, 8.678], [10.486, 9.211, 7.815], [10.835, 12.94, 11.181], [4.842, 10.613, 3.815], [13.58, 2.143, 13.509]]}}, "run_times": ["melt and quench on a learned NEP in LAMMPS, and an anneal on PET-MAD-S 1.6, 6 runs (97 to 103 atoms): 1,158 to 1,276 s each on 4 vCPUs (AMD EPYC).", "r²SCAN+rVV10 relaxation in VASP, 6 runs (97 to 103 atoms): 371 to 1,422 s each on 16 vCPUs (AMD EPYC, Intel Xeon).", "r²SCAN response to a field in VASP, with no result, 2 runs: 51 to 7,421 s each on 16 vCPUs (AMD EPYC, Intel Xeon).", "r²SCAN+rVV10 elastic constants in VASP, 6 runs (97 to 103 atoms): 697 to 1,334 s each on 16 vCPUs (AMD EPYC, Intel Xeon).", "HSE06 levels in VASP, 4 runs (97 to 103 atoms): 149 to 193 s each on 16 vCPUs (AMD EPYC).", "r²SCAN optical spectrum in VASP, 4 runs (97 to 103 atoms): 405 to 776 s each on 16 vCPUs (AMD EPYC).", "r²SCAN response to a field in VASP, 2 runs (97 to 103 atoms): 1,667 to 4,936 s each on 16 vCPUs (AMD EPYC).", "r²SCAN+rVV10 force constants in VASP, 2 runs (97 to 103 atoms): 388 to 573 s each on 16 vCPUs (AMD EPYC, Intel Xeon)."]}